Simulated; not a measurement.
{"material": "amorphous Si₅₄Al₂₆Y₁₄B₆ oxynitride with 45% N", "nominal_atomic_percent": {"Al": 10.63, "B": 2.45, "N": 26.59, "O": 32.5, "Si": 22.09, "Y": 5.73}, "how_its_cells_were_made": "The learned potential PET-MAD-S 1.6 cooled 6 melts of about 101 atoms (starting temperature 4000 to 4400 K) at 110 to 120 K/ps, with its pressure corrected to DFT's, to 45% of their starting temperature, and then to 300 K in a few ps. VASP, in r²SCAN+rVV10 without spin, then relaxed each glass's atoms and volume at 0 K. Springs kept the hot anions from pairing. So fast a quench leaves more disorder than a real glass has, and the composition may really crystallise or unmix.", "caution": "Some of these results are doubtful; see the notes after them.", "cell": "Number 2 of 6. One cell's values scatter about the glass's.", "atoms_in_the_cell": {"Al": 11, "B": 3, "N": 27, "O": 32, "Si": 22, "Y": 5}, "structure": {"method": "A learned potential's quench, last relaxed in r²SCAN+rVV10 by our DFT code.", "cubic_cell_side_angstrom": 10.787, "positions_angstrom": {"Al": [[1.77, 2.55, 10.04], [4.81, 10.22, 8.35], [5.16, 7.11, 4.67], [7.86, 7.19, 1.6], [4.99, 2.27, 2.0], [8.32, 4.4, 0.5], [2.23, 7.88, 10.69], [8.63, 2.32, 6.08], [7.11, 8.6, 7.02], [6.43, 4.66, 3.07], [10.49, 3.08, 1.1]], "B": [[9.08, 10.47, 5.94], [8.67, 10.26, 10.72], [10.49, 4.52, 9.8]], "N": [[7.49, 0.73, 3.2], [7.84, 8.4, 3.08], [5.98, 2.93, 3.34], [3.53, 3.04, 6.82], [5.62, 9.64, 6.87], [7.83, 4.81, 9.55], [3.82, 8.09, 0.96], [9.1, 10.05, 9.49], [3.0, 3.86, 3.52], [5.04, 6.0, 2.79], [8.44, 9.3, 5.8], [9.14, 6.68, 5.06], [8.69, 2.67, 1.06], [9.65, 0.83, 6.23], [0.08, 3.15, 9.71], [0.3, 3.57, 2.81], [9.28, 3.79, 5.16], [8.12, 7.59, 8.36], [4.12, 8.6, 4.59], [4.79, 1.25, 8.84], [1.66, 2.27, 1.1], [10.3, 5.49, 8.66], [8.26, 10.54, 1.16], [5.51, 9.88, 10.06], [9.15, 7.52, 0.28], [6.13, 1.49, 0.78], [10.2, 4.97, 0.42]], "O": [[10.07, 6.54, 2.65], [3.16, 9.56, 8.22], [10.72, 8.03, 8.85], [2.43, 6.45, 3.11], [1.67, 1.07, 9.16], [1.68, 9.48, 10.29], [1.75, 10.46, 2.22], [0.6, 5.39, 4.76], [4.49, 5.79, 10.67], [7.54, 5.39, 1.78], [3.61, 0.63, 0.36], [1.11, 3.01, 5.43], [3.11, 10.64, 5.78], [7.01, 2.04, 5.69], [2.28, 4.72, 0.95], [3.63, 1.38, 2.73], [2.0, 6.57, 9.54], [6.69, 7.56, 5.51], [1.49, 6.77, 7.05], [6.95, 5.21, 4.63], [5.78, 9.72, 2.02], [4.04, 5.78, 5.14], [8.38, 2.62, 7.87], [0.76, 10.15, 7.71], [4.59, 3.6, 1.03], [3.27, 3.53, 9.53], [7.9, 5.11, 7.1], [0.69, 8.11, 4.46], [6.23, 7.53, 0.79], [5.78, 3.66, 8.24], [5.22, 0.55, 4.68], [1.04, 7.43, 1.09]], "Si": [[4.82, 6.68, 1.2], [5.28, 9.0, 0.65], [6.45, 1.6, 4.27], [0.76, 6.68, 8.51], [10.45, 6.61, 1.03], [7.34, 9.95, 2.53], [5.13, 0.75, 10.45], [3.54, 5.43, 3.56], [2.56, 0.87, 1.6], [8.59, 5.94, 8.5], [4.63, 9.98, 5.47], [10.64, 6.74, 4.19], [0.06, 3.81, 4.46], [4.41, 2.74, 8.17], [1.9, 3.67, 2.24], [9.24, 8.31, 9.49], [3.64, 4.43, 0.1], [1.87, 10.25, 8.92], [7.36, 3.82, 8.28], [8.35, 5.18, 5.4], [7.67, 1.43, 1.52], [8.11, 8.02, 4.71]], "Y": [[1.84, 8.89, 6.3], [10.23, 1.13, 8.42], [2.33, 4.78, 6.24], [2.42, 8.56, 2.93], [3.11, 1.91, 4.96]]}}, "density": {"method": "The volume that VASP's r²SCAN+rVV10 gave after the learned potential's quench.", "known_error": "It was 4% from the measured density (root mean square) in 45 oxide glasses and dense films.", "g_per_cm3": 3.02}, "thermal_conductivity": {"method": "Calculated by the harmonic theory of Allen and Feldman, in r²SCAN+rVV10 without spin, by our plane-wave PAW DFT code. That relaxed the cell's atoms again at its volume, to 0.003 eV/Å, and found its force constants by perturbation theory, at 500 eV and Γ. They were interpolated to 4×4×4 wavevectors, with the long-ranged forces of the Born charges. A mode's diffusivity sums its couplings to the others by the heat flux, and we gave that sum's delta function a Gaussian's standard deviation of 1.6 meV, which is four spacings of the lower half of the modes. The modes have Bose–Einstein statistics, and the structure is frozen at every temperature. Anharmonicity, the long free paths of sound waves, any electrons' heat and a film's interfaces are left out.", "known_error": "It usually reads low, and it failed its check on films. For about 55 bulk oxide glasses at room temperature, it gave a median 0.8 of the measured value, and 0.65 to 1.1 for eight in ten. About a quarter of those were measured as diffusivities, which we multiplied by our own heat capacities. For 19 oxide and nitride films the median was 0.8 too, but that range was 0.5 to 1.6, and it predicted the changes between one laboratory's films no better than assuming none. In–Zn and In–Ga–Zn oxides read 0.45 to 0.75, and no oxide of Hf or Zr could be checked. Other temperatures are nearly unchecked, and the cold values can be much lower still, as Si₃N₄'s was at 100 K.", "at_300_k_w_per_m_k": 0.924, "along_x_y_and_z_at_300_k_w_per_m_k": [0.834, 1.05, 0.89], "by_temperature_w_per_m_k": {"100 K": 0.399, "150 K": 0.594, "200 K": 0.738, "250 K": 0.845, "300 K": 0.924, "400 K": 1.03, "500 K": 1.1, "600 K": 1.14}}, "dielectric_response": {"method": "Perturbation theory in r²SCAN+rVV10 by our DFT code, on a shifted 2×2×2 mesh, with the ions' part from the harmonic modes at Γ. One soft mode can dominate that part in a cell.", "known_error": "These weren't themselves checked against measurements. In 356 oxide cells both constants were a median 2% above those of a method in VASP, whose static constant erred by about 25% against measured oxides. That one was 1.6 to 1.8 times too high for five of nine films with much La or Zr, and only 0.4 to 0.6 of the four highest measured constants, those of Nb₂O₅, SrTa₂O₆, LaLuO₃ and a bismuth borate.", "electronic_dielectric_constant": 3.26, "static_dielectric_constant": 8.39, "mean_born_charges_e": {"Al": 2.71, "B": 1.81, "N": -2.26, "O": -1.95, "Si": 3.17, "Y": 3.7}}, "notes_on_the_results": {"caution": ["In this cell, as last relaxed in r²SCAN+rVV10 by our DFT code, boron has only two neighbours within 2 Å at 2 of 3 sites. The learned potential's fast quench often leaves such atoms, which a real glass needn't have. In r²SCAN+rVV10, cells with them typically have a harmonic mode at 1,800 to 2,100 cm⁻¹, which cells without them lack."]}, "run_times": ["r²SCAN+rVV10 relaxation, perturbation theory with a field and Allen–Feldman sums in our DFT code (100 atoms): 335 s on 16 vCPUs (AMD EPYC)."]}